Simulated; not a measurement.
{"material": "P-42₁c Pd₄S(001) on P6₃/mcm Ti₅Si₃(10-10)", "family": "joints between two conductors", "design": {"substrate": "Ti5Si3", "film": "Pd4S", "fit": 1}, "method": "One abrupt interface between two stoichiometric slabs in vacuum, at 0 K, with the film strained to the substrate. Each crystal was relaxed beforehand in r²SCAN+rVV10 in VASP. The learned potential PET-MAD ranked its faces and endings, and with D3 chose the arrangement, and but for a ferromagnet set the film's thinning and inner displacements and each slab's far face, which DFT holds as they are. r²SCAN+rVV10 in our DFT code (PAW, 480 eV, dipole correction) relaxed up to 6 Å on each side of the interface, and the same atoms of each slab alone, for up to three pairs of endings. The values are those of the pair with the highest work of separation less what its two cuts cost in the potential.", "check_against_measurements": {"summary": "The works were compared with published values for 30 pairs. The 6 pairs of solid elements, whose values rest on estimated surface energies, were 0.27 J/m² off (root mean square), but the 24 of a metal on a carbide, nitride or boride, mostly measured as liquid drops and then raised by 28% (the median by which the solid metals' calculated surface energies exceed their liquids' measured surface tensions), were 1.3 J/m² too high on average, and their differences hardly beat predicting none (1.15 against 1.26 J/m²). The work functions of 41 faces, nearly all of elements, were 0.31 eV off, and 0.11 eV too low on average. Works between other compounds, and the distance, are unchecked. About a fifth of the library was added after this comparison: most of its magnets, ordered alloys and semimetals, every crystal of over 24 atoms, and those with Pr, Nd or a noble gas.", "properties": {"work of separation": {"bar": "missed, with an error in a change of 1.18 J/m², against a bar of 0.45 and 1.44 for predicting no change", "least_change_taken_as_resolved": "1.45 J/m²"}, "contact potential": {"bar": "missed, with an error in a change of 0.41 eV, against a bar of 0.30 and 0.82 for predicting no change", "least_change_taken_as_resolved": "0.45 eV"}}}, "warnings": ["Nothing tests whether the two crystals would react, or whether this interface could be grown. Other faces, endings or oxygen contents can give very different values."], "caution": "Some of these results are doubtful; see the notes after them.", "substrate": {"formula": "Ti5Si3", "space_group": "P6_3/mcm", "lattice_lengths_A": [7.44, 7.44, 5.104], "face": "(10-10)", "cells_in_the_ending": 1, "outer_planes_before_relaxing": "Ti₂, Ti₂ at 0.5 Å, Si₂ at 0.9 Å, Si₂ at 2.3 Å", "bare_work_function_eV": 3.64}, "film": {"formula": "Pd4S", "space_group": "P-42_1c", "lattice_lengths_A": [5.136, 5.136, 5.599], "face": "(001)", "cells_in_the_ending": 1, "outer_planes_before_relaxing": "Pd₂, Pd₂ at 1.0 Å, S at 1.9 Å, Pd₂ at 2.8 Å", "bare_work_function_eV": 4.67}, "fit": "3 cells of Pd₄S(001) on 2 of Ti₅Si₃(10-10), with [010] along [0001], in 75.9 Å² and 139 atoms; the film is strained by −0.6% and −3.4% in the plane and +3.2% along its normal", "values": {"work_of_separation_J_per_m2": 5.01, "shortest_distance_across_A": 2.29, "contact_potential_eV": 1.03}, "standard_errors": {}, "definitions": {"work_of_separation_J_per_m2": "The energy to part the interface into two relaxed slabs, with the film still strained.", "shortest_distance_across_A": "The shortest distance between an atom of the substrate and one of the film.", "contact_potential_eV": "The film's work function less the substrate's, on the bare faces that join."}, "search": ["the learned potential PET-MAD, with D3's dispersion, relaxed 72 placings of 9 pairs of endings, and has a work of separation of 5.09 J/m² for this one", "Ti₅Si₃ ends, before relaxing and in one cell of its face, in Ti₂, Ti₂ at 0.5 Å, Si₂ at 0.9 Å, Si₂ at 2.3 Å", "Pd₄S ends, before relaxing and in one cell of its face, in Pd₂, Pd₂ at 1.0 Å, S at 1.9 Å, Pd₂ at 2.8 Å"], "other_endings": ["in the same DFT with Ti₅Si₃ ending in Ti₂Si₂, Ti₂ at 1.6 Å, Ti₂ at 2.1 Å, Si₂ at 2.5 Å, which ranks 0.35 J/m² behind: contact potential +0.71 eV and work of separation 4.66 J/m²", "in the same DFT with Ti₅Si₃ ending in Si₂, Ti₂ at 0.4 Å, Ti₂ at 0.9 Å, Ti₂Si₂ at 2.5 Å, which ranks 0.53 J/m² behind: contact potential +0.01 eV and work of separation 4.45 J/m²"], "bonding": "shortest distance across 2.29 Å (Pd–Si, the film's atom first); contacts within 1.17 times their covalent radii and 0.7 Å of both atoms' shortest: Pd–Si 5.3 per nm² at 2.29–2.33 Å, Pd–Ti 46.1 per nm² at 2.50–3.25 Å", "structure": {"cell_A": [[5.104, 0.0, 0.0], [0.0, 14.88, 0.0], [0.0, 0.0, 40.32]], "symbols": "Ti Ti Si Si Ti Ti Ti Ti Si Si Si Si Ti Ti Ti Ti Ti Ti Si Si Ti Ti Ti Ti Si Si Si Si Ti Ti Ti Ti Ti Ti Si Si Ti Ti Ti Ti Si Si Si Si Ti Ti Ti Ti Ti Ti Si Si Ti Ti Ti Ti Si Si Si Si Ti Ti Ti Ti S Pd Pd Pd Pd S Pd Pd Pd Pd S Pd Pd Pd Pd S Pd Pd Pd Pd S Pd Pd Pd Pd S Pd Pd Pd Pd S Pd Pd Pd Pd S Pd Pd Pd Pd S Pd Pd Pd Pd S Pd Pd Pd Pd S Pd Pd Pd Pd S Pd Pd Pd Pd S Pd Pd Pd Pd S Pd Pd Pd Pd S Pd Pd Pd Pd", "substrate_atoms": 64, "positions_from_the_learned_potential_A": [[3.82, 1.92, 7.19], [1.28, 5.53, 7.19], [3.84, 4.53, 7.09], [1.26, 2.92, 7.09], [3.83, 6.5, 8.67], [1.27, 0.94, 8.67], [5.1, 3.72, 9.24], [2.55, 3.72, 9.23], [1.28, 5.99, 9.62], [3.83, 1.45, 9.62], [3.83, 5.18, 11.0], [1.28, 2.25, 11.0], [5.1, 7.44, 11.39], [2.55, 7.44, 11.39], [1.28, 4.65, 11.9], [3.83, 2.79, 11.9], [3.82, 5.58, 13.52], [1.27, 1.86, 13.52], [3.83, 0.81, 13.5], [1.27, 6.63, 13.5], [3.8, 2.82, 15.07], [1.27, 4.62, 15.06], [0.01, 14.87, 15.62], [2.55, 0.01, 15.61], [1.25, 2.27, 16.03], [3.83, 5.18, 16.06], [3.84, 1.45, 17.25], [1.24, 5.97, 17.24], [5.07, 3.7, 17.86], [2.51, 3.72, 17.84], [1.27, 0.95, 18.31], [3.8, 6.5, 18.42], [3.82, 9.36, 7.19], [1.28, 12.97, 7.19], [3.84, 11.97, 7.09], [1.26, 10.36, 7.09], [3.83, 13.94, 8.67], [1.27, 8.38, 8.67], [5.1, 11.16, 9.24], [2.55, 11.16, 9.23], [1.28, 13.43, 9.62], [3.83, 8.89, 9.62], [3.83, 12.62, 11.0], [1.28, 9.69, 11.0], [5.1, 0.0, 11.39], [2.55, 0.0, 11.39], [1.28, 12.09, 11.9], [3.83, 10.23, 11.9], [3.83, 13.02, 13.53], [1.28, 9.3, 13.52], [3.83, 8.25, 13.5], [1.28, 14.07, 13.5], [3.85, 10.27, 15.07], [1.29, 12.05, 15.07], [5.1, 7.44, 15.61], [2.55, 7.42, 15.62], [1.3, 9.7, 16.05], [3.83, 12.63, 16.08], [3.81, 8.89, 17.24], [1.32, 13.41, 17.24], [0.03, 11.15, 17.83], [2.58, 11.15, 17.85], [1.28, 8.35, 18.37], [3.86, 13.95, 18.47], [3.25, 5.42, 33.23], [4.43, 7.2, 32.44], [2.09, 3.65, 32.43], [1.86, 6.17, 31.49], [4.65, 4.67, 31.49], [0.72, 7.91, 30.46], [2.54, 4.13, 29.62], [4.0, 6.72, 29.63], [5.07, 4.26, 28.55], [1.46, 6.6, 28.55], [3.27, 5.43, 27.69], [4.46, 7.16, 26.77], [2.08, 3.7, 26.77], [1.91, 6.18, 25.67], [4.63, 4.68, 25.67], [0.73, 7.92, 24.88], [2.56, 4.06, 23.89], [3.98, 6.97, 23.88], [0.06, 4.13, 22.62], [1.37, 6.5, 22.95], [3.28, 5.47, 22.21], [4.55, 6.96, 20.99], [3.75, 4.47, 20.13], [2.02, 7.92, 20.82], [1.27, 5.65, 19.5], [3.25, 0.46, 33.23], [4.43, 2.24, 32.44], [2.09, 13.57, 32.43], [1.86, 1.21, 31.49], [4.65, 14.59, 31.49], [0.72, 2.95, 30.46], [2.54, 14.05, 29.62], [4.0, 1.76, 29.63], [5.07, 14.18, 28.55], [1.46, 1.64, 28.55], [3.27, 0.47, 27.69], [4.46, 2.2, 26.77], [2.08, 13.62, 26.77], [1.91, 1.22, 25.67], [4.63, 14.6, 25.67], [0.79, 3.0, 24.83], [2.48, 13.91, 23.97], [4.13, 1.8, 23.99], [4.97, 14.17, 22.95], [1.56, 1.61, 22.76], [3.66, 1.36, 21.82], [1.15, 2.98, 20.17], [2.83, 14.25, 21.17], [3.57, 1.84, 19.51], [0.37, 0.32, 20.58], [3.25, 10.38, 33.23], [4.43, 12.16, 32.44], [2.09, 8.61, 32.43], [1.86, 11.13, 31.49], [4.65, 9.63, 31.49], [0.72, 12.87, 30.46], [2.54, 9.09, 29.62], [4.0, 11.68, 29.63], [5.07, 9.22, 28.55], [1.46, 11.56, 28.55], [3.27, 10.39, 27.69], [4.46, 12.12, 26.77], [2.08, 8.66, 26.77], [1.91, 11.14, 25.67], [4.63, 9.64, 25.67], [0.65, 12.83, 24.78], [2.19, 9.21, 23.68], [4.07, 11.59, 23.73], [4.99, 9.32, 22.22], [1.34, 12.04, 22.2], [3.04, 10.49, 21.99], [3.95, 11.89, 20.26], [1.35, 10.36, 20.07], [1.27, 12.97, 19.47], [4.01, 9.2, 19.49]], "relaxed_positions_A": [[3.82, 1.92, 7.19], [1.28, 5.53, 7.19], [3.84, 4.53, 7.09], [1.26, 2.92, 7.09], [3.83, 6.5, 8.67], [1.27, 0.94, 8.67], [5.1, 3.72, 9.24], [2.55, 3.72, 9.23], [1.28, 5.99, 9.62], [3.83, 1.45, 9.62], [3.83, 5.18, 11.0], [1.28, 2.25, 11.0], [5.1, 7.44, 11.39], [2.55, 7.44, 11.39], [1.28, 4.65, 11.9], [3.83, 2.79, 11.9], [3.83, 5.57, 13.54], [1.27, 1.87, 13.52], [3.84, 0.8, 13.52], [1.27, 6.63, 13.52], [3.8, 2.82, 15.09], [1.28, 4.61, 15.08], [0.01, 14.85, 15.66], [2.55, 0.01, 15.63], [1.25, 2.26, 16.06], [3.85, 5.18, 16.11], [3.84, 1.44, 17.28], [1.22, 5.95, 17.27], [5.08, 3.68, 17.93], [2.52, 3.71, 17.87], [1.26, 0.92, 18.3], [3.79, 6.5, 18.44], [3.82, 9.36, 7.19], [1.28, 12.97, 7.19], [3.84, 11.97, 7.09], [1.26, 10.36, 7.09], [3.83, 13.94, 8.67], [1.27, 8.38, 8.67], [5.1, 11.16, 9.24], [2.55, 11.16, 9.23], [1.28, 13.43, 9.62], [3.83, 8.89, 9.62], [3.83, 12.62, 11.0], [1.28, 9.69, 11.0], [5.1, 0.0, 11.39], [2.55, 0.0, 11.39], [1.28, 12.09, 11.9], [3.83, 10.23, 11.9], [3.82, 13.01, 13.54], [1.28, 9.31, 13.54], [3.82, 8.24, 13.52], [1.27, 14.07, 13.51], [3.85, 10.26, 15.1], [1.28, 12.04, 15.08], [5.1, 7.45, 15.65], [2.55, 7.41, 15.66], [1.31, 9.69, 16.09], [3.81, 12.62, 16.11], [3.79, 8.89, 17.28], [1.33, 13.39, 17.26], [0.03, 11.14, 17.88], [2.59, 11.14, 17.92], [1.27, 8.33, 18.37], [3.88, 13.92, 18.47], [3.24, 5.47, 33.28], [4.42, 7.24, 32.48], [2.07, 3.7, 32.48], [1.85, 6.22, 31.54], [4.64, 4.72, 31.54], [0.7, 7.96, 30.51], [2.52, 4.18, 29.67], [3.99, 6.77, 29.68], [5.06, 4.31, 28.59], [1.45, 6.64, 28.59], [3.25, 5.48, 27.74], [4.45, 7.21, 26.82], [2.06, 3.75, 26.82], [1.9, 6.23, 25.72], [4.62, 4.73, 25.72], [0.72, 7.97, 24.91], [2.55, 4.12, 23.94], [3.97, 6.99, 23.93], [0.03, 4.17, 22.68], [1.36, 6.57, 22.98], [3.26, 5.51, 22.24], [4.56, 6.92, 20.99], [3.75, 4.41, 20.16], [2.03, 7.9, 20.78], [1.3, 5.59, 19.54], [3.24, 0.51, 33.28], [4.42, 2.28, 32.48], [2.07, 13.62, 32.48], [1.85, 1.26, 31.54], [4.64, 14.64, 31.54], [0.7, 3.0, 30.51], [2.52, 14.1, 29.67], [3.99, 1.81, 29.68], [5.06, 14.23, 28.59], [1.45, 1.68, 28.59], [3.25, 0.52, 27.74], [4.45, 2.25, 26.82], [2.06, 13.67, 26.82], [1.9, 1.27, 25.72], [4.62, 14.65, 25.72], [0.78, 3.04, 24.87], [2.46, 13.96, 24.0], [4.12, 1.86, 24.03], [4.95, 14.25, 22.99], [1.57, 1.66, 22.8], [3.67, 1.35, 21.87], [1.12, 2.97, 20.2], [2.87, 14.24, 21.17], [3.48, 1.78, 19.55], [0.4, 0.34, 20.58], [3.24, 10.43, 33.28], [4.42, 12.2, 32.48], [2.07, 8.66, 32.48], [1.85, 11.18, 31.54], [4.64, 9.68, 31.54], [0.7, 12.92, 30.51], [2.52, 9.14, 29.67], [3.99, 11.73, 29.68], [5.06, 9.27, 28.59], [1.45, 11.6, 28.59], [3.25, 10.44, 27.74], [4.45, 12.17, 26.82], [2.06, 8.71, 26.82], [1.9, 11.19, 25.72], [4.62, 9.69, 25.72], [0.64, 12.87, 24.83], [2.23, 9.24, 23.76], [4.08, 11.64, 23.76], [4.99, 9.31, 22.29], [1.32, 12.08, 22.22], [3.03, 10.5, 22.02], [3.96, 11.88, 20.27], [1.4, 10.36, 20.12], [1.27, 12.95, 19.5], [4.08, 9.2, 19.55]], "largest_force_eV_per_A": 0.029}, "notes_on_the_results": {"known_limit": "The crystals have begun to react or mix, which the values include, where atoms have lost at least half of their shortest bonds to their own crystal and are bonded to the other: 1 Pd of Pd₄S (from S to Ti). Where a line on other endings gives only their values, their warnings weren't printed. Such an ending may have a field, charge in its bands, next to no gap or rearranged atoms, as about half of those in a test of junctions did.", "warnings": ["The interface has rearranged, moving an atom of Pd in Pd₄S by 2.1 Å. The work includes that, and another search could end elsewhere."]}, "run_times": ["structure search with the learned potential PET-MAD and D3 (139 atoms): 375 s on 16 vCPUs (AMD EPYC).", "r²SCAN+rVV10 relaxation of a slab in our DFT code, 7 runs (64 to 139 atoms): 58 to 595 s each on 16 vCPUs (AMD EPYC, Intel Xeon).", "r²SCAN+rVV10 single point of a slab in our DFT code, 7 runs (64 to 139 atoms): 24 to 251 s each on 16 vCPUs (AMD EPYC, Intel Xeon)."]}